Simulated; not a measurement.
{"formula": "CaN2", "space_group": "I4/mmm", "property": "electric field gradients and quadrupole couplings", "method": {"name": "r²SCAN", "program": "dft", "known_error": "In our tests on 74 crystals, none a known magnet or with a U, 83 quadrupole couplings lay typically 10% from the measured ones, but small ones can be far off, and in four salts with nearly degenerate d orbitals Fe's Mössbauer splittings were mostly 1.6 to 3 times too large."}, "notes": ["The gradients are for atoms at rest. Vzz is the tensor's principal value of largest size. A coupling is the size of eQVzz/h, for the isotope's tabulated quadrupole moment Q (Stone, IAEA, INDC(NDS)-0833, 2021).", "The gradients are those of the magnetic state, whose order, uneven filling of the orbitals or slight distortion can give a site a gradient or an asymmetry that the structure's symmetry forbids. Where it makes a site's atoms differ, the largest is given. An NQR line leaves out the hyperfine field of that order, which would split it."], "caution": "Some of these results are doubtful; see the notes after them.", "values": {"sites": {"Ca": {"Vzz_1e21_V_per_m2": -5.12, "asymmetry": 0.0, "isotope": "43Ca", "quadrupole_coupling_size_MHz": 5.05, "highest_NQR_line_MHz": 1.08}, "N": {"Vzz_1e21_V_per_m2": 0.03}}}, "structure": {"cell": {"a": 3.603, "c": 5.96}, "sites": [["Ca", "2a", 0, 0, 0], ["N", "4e", 0, 0, 0.3943]], "relaxed_in": "r²SCAN", "starting_structure": "a calculated one from the Materials Project"}, "ground_state": {"method": "r²SCAN", "program": "dft", "energy_above_hull_meV_per_atom": 0, "magnetic_order": "antiferromagnetic"}, "notes_on_the_results": {"notes": ["By Löwdin's projections, N's p orbital along the axis of Vzz holds 1.21 electrons, and the two across it 1.31 each on average. These counts move charge from anions to cations, so they compare only between sites with like neighbours, and to about 0.03 electron. So small an imbalance says little about the gradient.", "At Ca, a coarser mesh of k-points may change the gradient by up to a quarter, or by 0.04 × 10²¹ V/m² where it is small.", "At N the asymmetry comes out as 0.00, with Vzz along c (towards a neighbouring N), and 14N's coupling and highest NQR line as 0.017 and 0.012 MHz. Only Vzz is given as a value, and it shows only that the gradient is near zero, since in a metal so small a one may be mostly the k-mesh's noise.", "The remaining notes are on the crystal's structure and ground state.", "Only some starts reach its moments, and DFT often gives such a metal moments that the real one lacks, so this one's may not be real.", "The ground state's bands, in r²SCAN, touch or overlap only slightly, and that functional can close a real gap."]}, "run_times": {"this_property": ["r²SCAN single point with electric field gradients, 2 runs (6 atoms, spin-polarised): 20 s (2,366 k-points) and 41 s (5,054 k-points) on 16 vCPUs.", "r²SCAN single point (6 atoms, 1,210 k-points, spin-polarised): 36 s on 4 vCPUs (Intel Xeon).", "Together these used 19 vCPU-minutes."]}}